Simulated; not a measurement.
{"formula": "BaFe(SeO4)2", "space_group": "P-1", "property": "relaxed structure and formation energy", "method": {"name": "r²SCAN+U (U = 2.5 eV on Fe)", "program": "dft", "known_error": "On oxides and halides with a U in our tests, it missed measured formation enthalpies by 0.03 eV per atom and volumes by 1% on average. Its competing phases and elements may have used one too. Put on one zero, their energies agreed within 0.13 meV per atom in nine of ten, but about one magnetic run in fifty ended in another state."}, "notes": ["A learned potential took the relaxation's first steps, and DFT finished it. No distortion of lower symmetry was looked for, except any that an order of spins or orbitals brings, so the crystal may be unstable against one.", "The hull is built from a list of measured and predicted phases of these elements, in the same method. Most of those were relaxed by a learned potential and then loosely by DFT, which in a few left the potential's cell as it was.", "The energies of the metals with a U, and of O₂, F₂ and Cl₂, each have a shift that is fitted to measured formation enthalpies.", "A label such as O1 counts that element's sites, in the structure's order.", "The crystal's structure is within 0.1 Å of space group R-3.", "The formation energy is relative to bcc Ba, Fe's fitted energy, trigonal Se and O₂'s fitted energy.", "Our list of phases has no other structure of this formula, so none was compared.", "In our tests on oxides, the gap in r²SCAN with a U missed measured ones by 0.5 eV on average, and was about as often too wide as too narrow.", "r²SCAN+U can choose the wrong magnetic order, or give one to a crystal that really has none.", "With a U, an order of the d orbitals can distort a crystal far more than it really does."], "caution": "Some of these results are doubtful; see the notes after them.", "structure": {"cell": {"a": 5.038, "b": 5.061, "c": 8.101, "alpha": 108.05, "beta": 90.21, "gamma": 119.64}, "sites": [["Ba", "1a", 0, 0, 0], ["Fe", "1f", 0.5, 0, 0.5], ["Se", "2i", 0.2426, 0.4868, 0.729], ["O", "2i", 0.0949, 0.8609, 0.3303], ["O", "2i", 0.2263, 0.7608, 0.6674], ["O", "2i", 0.3161, 0.6322, 0.9476], ["O", "2i", 0.4676, 0.5615, 0.3317]], "relaxed_in": "r²SCAN+U (U = 2.5 eV on Fe)", "before_relaxation": {"source": "a calculated one from the Alexandria database", "space_group": "R-3", "cell": {"a": 5.148, "c": 23.079}, "sites": [["Ba", "3a", 0, 0, 0], ["Fe", "3b", 0, 0, 0.5], ["Se", "6c", 0, 0, 0.241], ["O", "6c", 0, 0, 0.3141], ["O", "18f", 0.0081, 0.3585, 0.8879]]}}, "values": {"formation_energy_eV_per_atom": -1.512, "energy_above_hull_meV_per_atom": 66, "band_gap_eV": 2.09, "gap_is_direct": false, "least_direct_gap_eV": 2.25, "density_g_per_cm3": 4.75, "volume_Å3_per_atom": 13.96, "magnetic_order": "ferromagnetic", "kind_of_order_is_decided_in_this_method": false, "net_moment_μB_per_formula_unit": 4.0, "dimensions_of_bonding": 3, "is_polar": false, "nearest_neighbours_Å": {"Se–O": 1.65, "Fe–O": 2.12, "Ba–O": 2.94}, "neighbours": {"Ba": "12 O at 2.94 to 3.07 Å [BaO₁₂ cuboctahedron]", "Fe": "6 O (2 at 2.12 and 4 at 2.14 Å) [FeO₆ octahedron]", "Se": "4 O at 1.65 Å [SeO₄ tetrahedron, angles 106 to 113°]", "O1, O2 and O4": "1 Se at 1.65 Å, 1 Fe at 2.12 to 2.14 Å (Se–O–Fe 127°) and 1 Ba at 3.06 to 3.07 Å", "O3": "1 Se at 1.65 Å and 3 Ba (1 at 2.94, 1 at 2.95 and 1 at 2.96 Å)"}, "lowest_mixture_of_other_formulas": [{"formula": "BaSeO4", "space_group": "Pnma", "share_of_atoms": 0.5, "formation_energy_eV_per_atom": -1.973, "structure_is_from": "the Materials Project"}, {"formula": "Fe2(SeO4)3", "space_group": "P2_1/c", "share_of_atoms": 0.236, "formation_energy_eV_per_atom": -1.024, "structure_is_from": "the Materials Project"}, {"formula": "Fe2O(SeO3)2", "space_group": "Pccn", "share_of_atoms": 0.229, "formation_energy_eV_per_atom": -1.267, "structure_is_from": "the Materials Project"}, {"formula": "Fe2O3", "space_group": "R-3c", "share_of_atoms": 0.035, "formation_energy_eV_per_atom": -1.703, "structure_is_from": "the Materials Project"}], "energy_above_that_mixture_meV_per_atom": 66}, "notes_on_the_results": {"notes": ["The lowest orders that were compared lie within 1 meV per magnetic atom of each other, so in this method the crystal would order only below about 10 K, if at all, unless other pairs of spins couple more strongly.", "The crystal's relaxation began in space group R-3 with 12 atoms in the primitive cell, and didn't keep that symmetry.", "Through its 12 O, Ba shares edges with 6 Ba and 6 Se, and corners with 6 Fe. Through its 6 O, Fe shares corners with 6 Ba and 6 Se. Through its 4 O, Se shares edges with 3 Ba, and corners with 3 Fe.", "The magnetic order is undecided, since the lowest states are too close to rank with confidence.", "The gap depends on the order: in r²SCAN+U and on the same k-points, another state, with opposed spins and no net moment, has a gap that is 0.07 eV wider.", "Occupations of the d shells' natural orbitals, out of 1 for each spin, with U = 2.5 eV on Fe: Fe, majority 1.00 × 3, 0.99 × 2 and minority 0.98, 0.09, 0.08, 0.03, 0.02.", "The electrons with a U may settle in several states, and this is the lowest that a search found in this cell. The orbitals with a U have less symmetry than the starting structure, and the atoms were free to follow.", "The band gap runs from the top of the valence bands at the zone-boundary point k = (0.5, −0.5, 0) in the minority spin to the bottom of the conduction bands at Γ in the other. The least direct gap within one spin lies at Γ. Here k is in the reciprocal axes of the conventional cell."]}, "run_times": {"relaxation_and_ground_state": ["The learned potential PET-OMat, first guess at the structure, which DFT may not use (12 atoms): 6 s on 4 vCPUs (Intel Xeon).", "r²SCAN+U single point (12 atoms, 64 k-points, spin-polarised): 23 s on 4 vCPUs (AMD EPYC).", "r²SCAN+U search for the lowest filling of the orbitals, 3 runs (12 atoms, spin-polarised, light settings): from 14 s (18 k-points) to 2.2 min (16 k-points) on 4 vCPUs (AMD EPYC), summing to 3.0 min.", "r²SCAN+U single point, 17 runs (12 atoms): from 9 s (60 k-points, light settings) to 38 s (75 k-points, spin-polarised) on 4 vCPUs (AMD EPYC), summing to 6.6 min.", "r²SCAN+U single point, 7 runs (24 atoms, spin-polarised, light settings): from 9 s to 19 s (both of those: 36 k-points) on 16 vCPUs (AMD EPYC), summing to 87 s.", "r²SCAN+U relaxation, 5 runs (spin-polarised): from 16 s (12 atoms, 60 k-points, 6 steps) to 44 s (24 atoms, 128 k-points, 2 steps) on 16 vCPUs (AMD EPYC), summing to 2.2 min.", "r²SCAN+U single point with band energies, 2 runs (12 atoms, 256 k-points, spin-polarised): 20 s (bands at 37 k-points) and 34 s (bands at 194 k-points) on 16 vCPUs (AMD EPYC).", "Together these used 1.9 vCPU-hours."]}}